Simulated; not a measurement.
{"formula": "SrNiO3", "space_group": "P6_3/mmc", "property": "core-level binding energy in X-ray photoemission", "of": {"line": "Sr 3d5/2"}, "method": {"name": "r²SCAN+U (U = 2.4 eV on Ni) without the valence electrons' spin–orbit coupling, with a core electron taken out of one atom in a supercell of 60 atoms, and the valence electrons relaxed (ΔSCF)", "program": "dft", "known_error": "We have set no line with a U against a measurement. Without one, r²SCAN's own energies in crystals with a gap were usually too high, by up to 1.3 eV for a 1s line and 3.8 for others."}, "notes": ["The hole leaves the supercell charged. The DFT code adds 0.41 eV for its periodic images, with the electrons' permittivity of 4.6 to 8.1 that it gives in r²SCAN.", "Counted from the valence band's top, an energy tells as much of that top as of the atom's charge, and a spectrum that is counted from the Fermi level would lie higher.", "The energies are the calculation's own, with no measured line to set their scale. In the supercell, the DFT code's search for a lower state of the electrons was off. Satellites, vibrations and surfaces are left out.", "The remaining notes are on the crystal's structure and ground state.", "In a compound of low-spin Fe, Co or Ni without moments, the gap in r²SCAN+U can be too wide as well as too narrow."], "caution": "The crystal's structure or ground state is in some doubt; see the notes after the results.", "structure": {"cell": {"a": 5.379, "c": 4.735}, "sites": [["Sr", "2c", "1/3", "2/3", 0.25], ["Ni", "2a", 0, 0, 0], ["O", "6h", 0.8459, 0.6918, 0.25]], "relaxed_in": "r²SCAN+U (U = 2.4 eV on Ni)", "starting_structure": "a calculated one from the Materials Cloud three-dimensional crystals database, as copied in the data set Massive Atomic Diversity"}, "values": {"binding_energy_from_the_valence_band_top_eV": 131.95, "counted_from": "the valence band's top"}, "ground_state": {"method": "r²SCAN+U", "program": "dft", "energy_above_hull_meV_per_atom": 17, "magnetic_order": "none"}, "notes_on_the_results": {"notes": ["The same calculation in plain r²SCAN gives 132.02 eV.", "The remaining notes are on the crystal's structure and ground state.", "The crystal lies 17 meV per atom above another structure of this formula, one from our own calculations in space group Pnma."]}, "run_times": {"this_property": ["r²SCAN+U single point (10 atoms, 162 k-points): 7 s on 4 vCPUs (AMD EPYC).", "r²SCAN DFPT permittivity and Born charges with their ground state (10 atoms, 6×6×6 k-mesh, 6×6×6 k-mesh for the density and further k-points of its own for the field's response): 9 s on 16 vCPUs (AMD EPYC).", "pydefect, image-charge correction: 2 s on 4 vCPUs (AMD EPYC).", "r²SCAN+U ΔSCF core-level binding energy from a ground state and a spin-polarised core-hole run (60 atoms, 3×3×3 k-mesh): 1.8 min on 16 vCPUs (AMD EPYC).", "r²SCAN single point (10 atoms, 162 k-points): 6 s on 4 vCPUs (AMD EPYC).", "r²SCAN ΔSCF core-level binding energy from a ground state and a spin-polarised core-hole run (60 atoms, 3×3×3 k-mesh): 82 s on 16 vCPUs (AMD EPYC).", "Together these used 53 vCPU-minutes."]}}